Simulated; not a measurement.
{"material": "amorphous Si₀.₇Hf₀.₃O₂ on 4H-SiC", "family": "amorphous insulators on GaN and silicon carbide", "design": {"channel": "4H-SiC", "host": "Si", "guest": "Hf", "share": 0.3, "nitrogen": 0}, "what": "one cell of amorphous Si₀.₇Hf₀.₃O₂", "formula": "Hf11O74Si26", "method": "Quenched from the melt with the learned potential PET-MAD, which also gave the vibrations, and relaxed with its cell in r²SCAN (our DFT code). The gap with vibrations is from one snapshot, so its difference from the gap at rest is noisy. A gap is at Γ. It passes over one filled level for every 20 anions, and up to as many empty ones that are spread over fewer than ten atoms. The optical permittivity is from r²SCAN in VASP.", "check_against_measurements": {"summary": "Barriers for holes were compared with 18 photoemission values from three groups, mostly of simple oxides on GaN. A change of insulator within one group's values was 0.63 eV off, against 1.03 eV for predicting no change, but among the metal oxides alone it was hardly better than predicting no change. Barriers for electrons failed the same check (1.6 eV off, no better than no change), and oxynitrides, the interface's own dipole and the other properties are unchecked.", "properties": {"barrier for holes": {"bar": "missed, with an error in a change of 0.63 eV, where 0.5 was allowed and predicting no change gives 1.03", "least_change_taken_as_resolved": "0.65 eV"}}, "failed": {"barrier for electrons": "an error in a change of 1.63 eV, against a bar of 0.50 and 1.60 for predicting no change"}}, "known_limit": "Against 12 measured cases on GaN and SiC, ten of this method's conduction edges were within about 0.8 eV, as often high as low. MgO's was about 3 eV too low, and that of an oxide of Al and Ti 1.5 eV too high. So a change in the barrier for electrons between insulators was no better than predicting none.", "caveats": ["By our own rule, a cell is partly crystallised if its cations' strongest Bragg peak is over half a perfect crystal's. Glassy ones have 0.15 to 0.4 of it, and some lie between.", "The hybrid's gaps of these glasses can miss those of real films by about 2 eV either way. Silica's is 9.9 eV against a measured 8.9 (Afanas'ev and Stesmans, 2000), and MgO's barriers on GaN are 2.3 eV for holes and 0.1 for electrons, against a measured 1.2 and 2.8 (Supardan and colleagues, 2019)."], "quench_ps": 13.8, "partly_crystallised": false, "density_g_cm3": 3.746, "optical_permittivity_zz": 2.486, "gap_ev": {"r2scan": 5.499, "hse06": 6.59, "dielectric_dependent_pbe0": 8.875, "dielectric_dependent_pbe0_with_vibrations": 8.562}, "cations": {"Hf": {"anions_around": 5.545, "median_bond_angstrom": 2.043}, "Si": {"anions_around": 4.0, "median_bond_angstrom": 1.621}}, "largest_force_left_ev_angstrom": 0.022, "structure_from_learned_potential": {"lattice_angstrom": [[11.904, 0.0, 0.0], [0.0, 11.904, 0.0], [0.0, 0.0, 11.904]], "sites_fractional": [["O", 0.7017, 0.6278, 0.9216], ["O", 0.2287, 0.8433, 0.0086], ["O", 0.9426, 0.8025, 0.0608], ["Si", 0.4022, 0.5424, 0.2824], ["O", 0.7147, 0.1574, 0.1875], ["Si", 0.3296, 0.9285, 0.0382], ["Si", 0.4884, 0.2221, 0.0911], ["O", 0.8259, 0.8654, 0.8648], ["O", 0.631, 0.138, 0.3894], ["O", 0.5247, 0.2134, 0.6113], ["O", 0.7304, 0.389, 0.963], ["O", 0.1735, 0.3132, 0.5038], ["O", 0.0089, 0.963, 0.9205], ["O", 0.6395, 0.5621, 0.6515], ["O", 0.1315, 0.5432, 0.4142], ["Si", 0.9094, 0.6659, 0.6031], ["Hf", 0.8876, 0.0825, 0.6307], ["Si", 0.3552, 0.9608, 0.7889], ["O", 0.8436, 0.5526, 0.5603], ["Si", 0.2631, 0.1597, 0.1534], ["O", 0.0289, 0.622, 0.6457], ["Hf", 0.1771, 0.7353, 0.8969], ["Hf", 0.1, 0.0496, 0.7797], ["Si", 0.3028, 0.5796, 0.7162], ["O", 0.1637, 0.8089, 0.4348], ["O", 0.5431, 0.4564, 0.8601], ["O", 0.222, 0.9318, 0.783], ["O", 0.4208, 0.4297, 0.5253], ["Si", 0.4401, 0.7645, 0.205], ["O", 0.4211, 0.8532, 0.1057], ["O", 0.9262, 0.1066, 0.7905], ["O", 0.1478, 0.3661, 0.9551], ["Hf", 0.4928, 0.5767, 0.5321], ["O", 0.8563, 0.003, 0.464], ["O", 0.3835, 0.0749, 0.7157], ["O", 0.8, 0.8088, 0.2205], ["Si", 0.4614, 0.8588, 0.5937], ["O", 0.1779, 0.5864, 0.9639], ["Hf", 0.2665, 0.4399, 0.4522], ["O", 0.3937, 0.6372, 0.1835], ["O", 0.1331, 0.1073, 0.4528], ["Hf", 0.7124, 0.5279, 0.0505], ["O", 0.7278, 0.1494, 0.6053], ["O", 0.2495, 0.6971, 0.7543], ["O", 0.7376, 0.5286, 0.2198], ["Si", 0.4667, 0.5175, 0.9654], ["Si", 0.289, 0.8601, 0.4038], ["Hf", 0.6861, 0.0122, 0.4823], ["Hf", 0.5862, 0.6444, 0.8008], ["O", 0.6604, 0.9001, 0.3675], ["O", 0.2673, 0.4752, 0.7952], ["O", 0.1498, 0.1614, 0.6686], ["Si", 0.6731, 0.8515, 0.2412], ["O", 0.521, 0.9896, 0.566], ["Si", 0.6422, 0.2228, 0.2834], ["Si", 0.658, 0.472, 0.3129], ["O", 0.5532, 0.5108, 0.0694], ["O", 0.7629, 0.9435, 0.6553], ["O", 0.7073, 0.3637, 0.5881], ["O", 0.1433, 0.2082, 0.1158], ["O", 0.5402, 0.2829, 0.982], ["O", 0.3734, 0.8053, 0.316], ["O", 0.5297, 0.0938, 0.0791], ["O", 0.6517, 0.2757, 0.7818], ["Si", 0.7222, 0.4961, 0.5668], ["Hf", 0.9979, 0.9084, 0.45], ["O", 0.2831, 0.0302, 0.1159], ["O", 0.3122, 0.4426, 0.2896], ["O", 0.4368, 0.5969, 0.6948], ["O", 0.9651, 0.2353, 0.9972], ["O", 0.2762, 0.1812, 0.2885], ["Si", 0.651, 0.2534, 0.647], ["O", 0.0168, 0.9706, 0.6171], ["Hf", 0.1305, 0.6587, 0.5191], ["Si", 0.9088, 0.8808, 0.1717], ["O", 0.387, 0.9723, 0.9204], ["O", 0.2534, 0.5624, 0.5889], ["O", 0.0192, 0.7525, 0.8613], ["O", 0.2665, 0.9804, 0.3507], ["O", 0.5278, 0.7526, 0.5507], ["O", 0.3851, 0.6073, 0.4041], ["O", 0.988, 0.8924, 0.2834], ["Si", 0.1011, 0.2431, 0.9904], ["O", 0.9557, 0.7494, 0.4985], ["O", 0.1455, 0.1499, 0.9022], ["Si", 0.2595, 0.1053, 0.3989], ["O", 0.8911, 0.0029, 0.1142], ["Si", 0.4416, 0.1075, 0.5974], ["O", 0.3517, 0.4539, 0.9937], ["O", 0.7287, 0.0899, 0.978], ["O", 0.5755, 0.7562, 0.2265], ["O", 0.6941, 0.3414, 0.3277], ["O", 0.3555, 0.1286, 0.4946], ["Si", 0.9454, 0.8416, 0.9291], ["Si", 0.6213, 0.3451, 0.8943], ["Si", 0.2315, 0.4675, 0.9288], ["Si", 0.1036, 0.2062, 0.5494], ["O", 0.529, 0.262, 0.2158], ["Hf", 0.8941, 0.0901, 0.9678], ["O", 0.3552, 0.2339, 0.0872], ["O", 0.6578, 0.5259, 0.4457], ["O", 0.343, 0.8696, 0.5277], ["O", 0.9684, 0.2098, 0.5574], ["O", 0.4295, 0.8643, 0.7261], ["O", 0.8318, 0.7338, 0.6876], ["Si", 0.6633, 0.0682, 0.0946], ["O", 0.6393, 0.7958, 0.7688], ["O", 0.4571, 0.6421, 0.913], ["Si", 0.7644, 0.8397, 0.7437], ["O", 0.6574, 0.9432, 0.1435], ["O", 0.528, 0.4916, 0.2872]]}, "structure_after_r2scan": {"lattice_angstrom": [[12.269, -0.406, 0.158], [-0.406, 12.083, -0.078], [0.158, -0.078, 11.61]], "sites_fractional": [["O", 0.6995, 0.6431, 0.9165], ["O", 0.2125, 0.835, 0.0165], ["O", 0.9292, 0.7948, 0.0614], ["Si", 0.4128, 0.5395, 0.2789], ["O", 0.7163, 0.1638, 0.1741], ["Si", 0.3182, 0.9187, 0.0404], ["Si", 0.4985, 0.2091, 0.0866], ["O", 0.8288, 0.8623, 0.8645], ["O", 0.6498, 0.1375, 0.3893], ["O", 0.5413, 0.2106, 0.6053], ["O", 0.7332, 0.4133, 0.952], ["O", 0.175, 0.3155, 0.5018], ["O", 0.0107, 0.9529, 0.9167], ["O", 0.6317, 0.5622, 0.6514], ["O", 0.1274, 0.5567, 0.4228], ["Si", 0.8964, 0.6727, 0.6009], ["Hf", 0.8907, 0.0847, 0.6348], ["Si", 0.3509, 0.9619, 0.7839], ["O", 0.8291, 0.5627, 0.5501], ["Si", 0.2745, 0.1504, 0.1525], ["O", 0.0077, 0.6298, 0.6489], ["Hf", 0.1559, 0.7137, 0.9215], ["Hf", 0.1034, 0.0438, 0.7736], ["Si", 0.3016, 0.5963, 0.7251], ["O", 0.1563, 0.8221, 0.4422], ["O", 0.5415, 0.4544, 0.8574], ["O", 0.2223, 0.9399, 0.762], ["O", 0.3977, 0.4565, 0.535], ["Si", 0.424, 0.7575, 0.199], ["O", 0.4073, 0.8438, 0.0975], ["O", 0.9377, 0.1058, 0.7937], ["O", 0.1599, 0.3524, 0.9542], ["Hf", 0.4969, 0.5899, 0.5346], ["O", 0.8588, 0.0014, 0.4652], ["O", 0.3956, 0.078, 0.7204], ["O", 0.7772, 0.8076, 0.2145], ["Si", 0.4628, 0.8596, 0.5889], ["O", 0.1756, 0.5681, 0.984], ["Hf", 0.252, 0.456, 0.4622], ["O", 0.4007, 0.6251, 0.1718], ["O", 0.1501, 0.1028, 0.4515], ["Hf", 0.7141, 0.5461, 0.0463], ["O", 0.7412, 0.1571, 0.6106], ["O", 0.2482, 0.7015, 0.7857], ["O", 0.7274, 0.5379, 0.2203], ["Si", 0.4707, 0.5142, 0.9675], ["Si", 0.2839, 0.8555, 0.4008], ["Hf", 0.6935, 0.0157, 0.4844], ["Hf", 0.5843, 0.6531, 0.802], ["O", 0.658, 0.9047, 0.3703], ["O", 0.2682, 0.4851, 0.798], ["O", 0.156, 0.1634, 0.6684], ["Si", 0.6594, 0.8579, 0.2394], ["O", 0.5202, 0.9915, 0.559], ["Si", 0.6463, 0.2178, 0.2793], ["Si", 0.6468, 0.4672, 0.3061], ["O", 0.5603, 0.5142, 0.0666], ["O", 0.7632, 0.9501, 0.6606], ["O", 0.709, 0.3689, 0.5843], ["O", 0.1619, 0.201, 0.1212], ["O", 0.5554, 0.292, 0.9931], ["O", 0.331, 0.7841, 0.297], ["O", 0.5428, 0.0903, 0.0524], ["O", 0.6551, 0.2816, 0.7831], ["Si", 0.7112, 0.4993, 0.5621], ["Hf", 0.9938, 0.9107, 0.4501], ["O", 0.2807, 0.0191, 0.123], ["O", 0.3072, 0.4562, 0.3013], ["O", 0.4313, 0.6196, 0.6982], ["O", 0.982, 0.2208, 0.0136], ["O", 0.2934, 0.1769, 0.2886], ["Si", 0.6623, 0.2549, 0.6464], ["O", 0.0124, 0.9731, 0.6197], ["Hf", 0.1205, 0.6714, 0.5297], ["Si", 0.8938, 0.8731, 0.1727], ["O", 0.3713, 0.9667, 0.9201], ["O", 0.2434, 0.5897, 0.5984], ["O", 0.009, 0.7378, 0.8667], ["O", 0.2933, 0.9797, 0.3582], ["O", 0.5386, 0.7629, 0.5553], ["O", 0.4278, 0.623, 0.3897], ["O", 0.9729, 0.8812, 0.2831], ["Si", 0.1138, 0.231, 0.997], ["O", 0.9509, 0.755, 0.4983], ["O", 0.149, 0.1377, 0.9056], ["Si", 0.2765, 0.1032, 0.4019], ["O", 0.8878, 0.9939, 0.1175], ["Si", 0.4521, 0.1076, 0.5971], ["O", 0.3545, 0.4503, 0.996], ["O", 0.7453, 0.0808, 0.9681], ["O", 0.5531, 0.7715, 0.2299], ["O", 0.688, 0.3432, 0.3173], ["O", 0.3659, 0.1336, 0.5004], ["Si", 0.9416, 0.8334, 0.9264], ["Si", 0.6244, 0.3568, 0.8936], ["Si", 0.2374, 0.4621, 0.9352], ["Si", 0.1137, 0.2016, 0.5465], ["O", 0.528, 0.2316, 0.2218], ["Hf", 0.9056, 0.0802, 0.9704], ["O", 0.3697, 0.2148, 0.0764], ["O", 0.644, 0.5201, 0.4424], ["O", 0.3506, 0.8453, 0.5175], ["O", 0.9824, 0.1998, 0.5507], ["O", 0.4236, 0.8688, 0.7223], ["O", 0.8159, 0.7396, 0.6813], ["Si", 0.6685, 0.0687, 0.0818], ["O", 0.635, 0.8066, 0.7759], ["O", 0.4635, 0.6376, 0.9199], ["Si", 0.76, 0.8446, 0.7457], ["O", 0.6531, 0.9506, 0.1434], ["O", 0.5201, 0.4675, 0.2756]]}, "run_times": ["r²SCAN and HSE06 on the channel's crystal in our DFT code (8 atoms): 8 s on 16 vCPUs (Intel Xeon).", "melt, quench and vibrations of the glass with PET-MAD, 6 runs (111 atoms): 2,100 to 2,562 s each on 4 vCPUs (AMD EPYC).", "r²SCAN relaxation of the glass in our DFT code, 6 runs (111 atoms): 136 to 384 s each on 16 vCPUs (AMD EPYC, Intel Xeon).", "levels of the glass in our DFT code, once with HSE06 and twice with dielectric-dependent PBE0, 6 runs (111 atoms): 381 to 595 s each on 16 vCPUs (AMD EPYC, Intel Xeon).", "melt and quench of the insulator on the channel with PET-MAD, 10 runs (282 atoms): 1,130 to 2,326 s each on 16 vCPUs (AMD EPYC).", "r²SCAN relaxation of the stack in our DFT code, 10 runs (378 atoms): 210 to 433 s each on 16 vCPUs (AMD EPYC, Intel Xeon)."]}